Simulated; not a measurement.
{"formula": "Er2Mo3O10(SeO3)2·H2O", "space_group": "P2_1/m", "property": "electric field gradients and quadrupole couplings", "method": {"name": "r²SCAN", "program": "our DFT code", "known_error": "In our tests on 74 crystals, 83 quadrupole couplings of various elements lay typically 10% from the measured ones, and within 25% four times in five, though small ones can be far off."}, "notes": ["The gradients are for atoms at rest. Vzz is the tensor's principal value of largest size. A coupling is the size of eQVzz/h, for the isotope's tabulated quadrupole moment Q (Stone, IAEA, INDC(NDS)-0833, 2021). A site's number counts its element's sites in the structure's order.", "Our tests had no ²H. Where water or a CH₃, NH₃ or NH₄ group turns, a measured coupling is an average, and can be far smaller.", "Any hyperfine field from the 4f moments of Er is left out.", "The remaining notes are on the crystal's structure and ground state.", "Er is calculated as trivalent, with its 4f electrons held in the core, so their moment and levels are left out. Its PAW file is pslibrary's, regenerated with an added f projector that was set by agreement with VASP.", "The gap in r²SCAN is typically 20 to 30% too narrow, by our tests."], "caution": "Some of these results are doubtful; see the notes after them.", "values": {"sites": {"Er1": {"Vzz_1e21_V_per_m2": null}, "Er2": {"Vzz_1e21_V_per_m2": null}, "Mo1": {"Vzz_1e21_V_per_m2": 9.35, "asymmetry": 0.75, "isotope": "95Mo", "quadrupole_coupling_size_MHz": 4.98, "highest_NQR_line_MHz": 1.37}, "Mo2": {"Vzz_1e21_V_per_m2": -7.68, "asymmetry": 0.83, "isotope": "95Mo", "quadrupole_coupling_size_MHz": 4.09, "highest_NQR_line_MHz": 1.11}, "H": {"Vzz_1e21_V_per_m2": 3.5, "asymmetry": 0.15, "isotope": "2H", "quadrupole_coupling_size_MHz": 0.242, "highest_NQR_line_MHz": 0.191}, "Se1": {"Vzz_1e21_V_per_m2": -37.0, "asymmetry": 0.08}, "Se2": {"Vzz_1e21_V_per_m2": -35.5, "asymmetry": 0.07}, "O1": {"Vzz_1e21_V_per_m2": -15.3, "asymmetry": 0.61, "Vzz_axis": "at 87° to the line to its nearest atom, an H", "isotope": "17O", "quadrupole_coupling_size_MHz": 9.5, "highest_NQR_line_MHz": 2.68}, "O2": {"Vzz_1e21_V_per_m2": 13.8, "asymmetry": 0.32, "Vzz_axis": "towards a neighbouring Se", "isotope": "17O", "quadrupole_coupling_size_MHz": 8.55, "highest_NQR_line_MHz": 2.52}, "O3": {"Vzz_1e21_V_per_m2": 4.18, "asymmetry": 0.34, "Vzz_axis": "along b", "isotope": "17O", "quadrupole_coupling_size_MHz": 2.59, "highest_NQR_line_MHz": 0.76}, "O4": {"Vzz_1e21_V_per_m2": 1.07, "asymmetry": 0.27, "Vzz_axis": "along b", "isotope": "17O", "quadrupole_coupling_size_MHz": 0.665, "highest_NQR_line_MHz": 0.197}, "O5": {"Vzz_1e21_V_per_m2": 4.57, "asymmetry": 0.66, "Vzz_axis": "along b", "isotope": "17O", "quadrupole_coupling_size_MHz": 2.83, "highest_NQR_line_MHz": 0.792}, "O6": {"Vzz_1e21_V_per_m2": 13.7, "asymmetry": 0.16, "Vzz_axis": "towards a neighbouring Se", "isotope": "17O", "quadrupole_coupling_size_MHz": 8.45, "highest_NQR_line_MHz": 2.52}, "O7": {"Vzz_1e21_V_per_m2": -0.84, "asymmetry": 0.65, "Vzz_axis": "at 78° to its shortest bond (to Mo)", "isotope": "17O", "quadrupole_coupling_size_MHz": 0.521, "highest_NQR_line_MHz": 0.146}, "O8": {"Vzz_1e21_V_per_m2": 3.27, "asymmetry": 0.9, "Vzz_axis": "at 87° to its shortest bond (to Mo)", "isotope": "17O", "quadrupole_coupling_size_MHz": 2.02, "highest_NQR_line_MHz": 0.544}, "O9": {"Vzz_1e21_V_per_m2": 13.5, "asymmetry": 0.23, "Vzz_axis": "towards a neighbouring Se", "isotope": "17O", "quadrupole_coupling_size_MHz": 8.34, "highest_NQR_line_MHz": 2.47}, "O10": {"Vzz_1e21_V_per_m2": 4.29, "asymmetry": 0.66, "Vzz_axis": "at 68° to its shortest bond (to Mo)", "isotope": "17O", "quadrupole_coupling_size_MHz": 2.66, "highest_NQR_line_MHz": 0.744}, "O11": {"Vzz_1e21_V_per_m2": 14.3, "asymmetry": 0.37, "Vzz_axis": "towards a neighbouring Se", "isotope": "17O", "quadrupole_coupling_size_MHz": 8.86, "highest_NQR_line_MHz": 2.59}, "O12": {"Vzz_1e21_V_per_m2": 3.56, "asymmetry": 0.97, "isotope": "17O", "quadrupole_coupling_size_MHz": 2.2, "highest_NQR_line_MHz": 0.586}}}, "structure": {"cell": {"a": 6.721, "b": 7.171, "c": 14.084, "beta": 99.53}, "sites": [["Er", "2e", 0.116, 0.25, 0.039], ["Er", "2e", 0.7551, 0.25, 0.6232], ["Mo", "2e", 0.6321, 0.25, 0.1668], ["Mo", "4f", 0.2905, 0.0042, 0.6365], ["H", "4f", 0.2509, 0.1431, 0.8559], ["Se", "2e", 0.2412, 0.25, 0.3082], ["Se", "2e", 0.7087, 0.25, 0.8837], ["O", "2e", 0.1995, 0.25, 0.8877], ["O", "2e", 0.2993, 0.25, 0.1963], ["O", "2e", 0.4097, 0.25, 0.6295], ["O", "2e", 0.4761, 0.25, 0.0552], ["O", "2e", 0.7302, 0.25, 0.3238], ["O", "2e", 0.788, 0.25, 0.7767], ["O", "2e", 0.8744, 0.25, 0.1373], ["O", "4f", 0.0471, 0.0741, 0.6433], ["O", "4f", 0.1494, 0.573, 0.0549], ["O", "4f", 0.2675, 0.5675, 0.5177], ["O", "4f", 0.3794, 0.0604, 0.356], ["O", "4f", 0.3769, 0.5048, 0.7859]], "relaxed_in": "r²SCAN", "starting_structure": "a measured one from the Crystallography Open Database"}, "ground_state": {"method": "r²SCAN", "program": "our DFT code", "energy_above_hull_meV_per_atom": 0, "magnetic_order_without_4f_moments": "none"}, "notes_on_the_results": {"notes": ["In 10²¹ V/m², Vzz comes out as −4.87 (asymmetry 0.62) at Er1 and −11.5 (asymmetry 0.01) at Er2. That isn't given as a value, since the 4f electrons are frozen as a round shell, which leaves out their own gradient.", "By Löwdin's projections, O1's p orbital along the axis of Vzz holds 1.93 electrons, and the two across it 1.56 each on average; O11's p orbital along the axis of Vzz holds 1.40 electrons, and the two across it 1.79 each on average; O2's p orbital along the axis of Vzz holds 1.40 electrons, and the two across it 1.79 each on average. These counts move charge from anions to cations, so they compare only between sites with like neighbours, and to about 0.03 electron. In our tests such counts followed large changes of a gradient, but not always those of about 10%.", "Where the asymmetry is near 1, Vzz's sign and axis say little."]}, "run_times": {"this_property": ["Our DFT code, r²SCAN single point with electric field gradients (52 atoms, 60 k-points): 54 s on 16 vCPUs (AMD EPYC).", "Our DFT code, r²SCAN single point (52 atoms, 60 k-points): 60 s on 16 vCPUs (AMD EPYC).", "Together these used 30 vCPU-minutes."]}}